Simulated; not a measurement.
{"formula": "Na7Y2(P3O10)(P2O7)2", "space_group": "P2/c", "property": "refractive index and optical absorption", "method": {"name": "r²SCAN by independent particles, moved to HSE06's gap, without excitons, local fields, phonons or spin–orbit coupling", "program": "dft", "known_error": "In our tests on 54 crystals with direct gaps over 1.2 eV, it missed the refractive index measured below the gap by 3% on average, while Abbe numbers were about a quarter too high, and absorption near the edge was often only half the measured."}, "notes": ["The onsets share the error of HSE06's gap. In our tests on 19 crystals other than halides to which it gave over 6 eV, HSE06 missed the measured gap, mostly an edge of absorption, by 0.65 eV on average, and was usually too narrow.", "The remaining notes are on the crystal's structure and ground state.", "The gap in r²SCAN is typically 20 to 30% too narrow, by our tests."], "values": {"refractive_index_at_long_wavelengths": 1.56, "electronic_permittivity": 2.42, "refractive_index_at_589_nm": 1.57, "refractive_index_at_589_nm_by_polarisation": {"at 14° from a": 1.56, "along b": 1.57, "at 22° from c": 1.58}, "birefringence_at_long_wavelengths": 0.015, "birefringence_at_589_nm": 0.016, "abbe_number": 74, "onset_of_direct_absorption_at_1_per_μm_eV": 7.76, "onset_above_band_gap_eV": 1.01, "onset_of_direct_absorption_at_10_per_μm_eV": 8.07, "direct_absorption_at_589_nm_per_μm": 0, "efficiency_of_an_ideal_solar_cell_0.5_μm_thick_by_direct_absorption_percent": 0.0}, "structure": {"cell": {"a": 16.144, "b": 5.385, "c": 12.29, "beta": 97.67}, "sites": [["Na", "2e", 0, 0.2205, 0.25], ["Na", "4g", 0.094, 0.3554, 0.9642], ["Na", "4g", 0.3642, 0.3369, 0.1105], ["Na", "4g", 0.4368, 0.2023, 0.485], ["Y", "4g", 0.2255, 0.1512, 0.3144], ["P", "2f", 0.5, 0.9217, 0.25], ["P", "4g", 0.1098, 0.3436, 0.6969], ["P", "4g", 0.2226, 0.1291, 0.5561], ["P", "4g", 0.37, 0.3655, 0.8433], ["O", "4g", 0.0349, 0.443, 0.624], ["O", "4g", 0.106, 0.0761, 0.7354], ["O", "4g", 0.1367, 0.4778, 0.2923], ["O", "4g", 0.1542, 0.0479, 0.4647], ["O", "4g", 0.1865, 0.3555, 0.6224], ["O", "4g", 0.2501, 0.0777, 0.1364], ["O", "4g", 0.2921, 0.2497, 0.5022], ["O", "4g", 0.2985, 0.1868, 0.8487], ["O", "4g", 0.3401, 0.3836, 0.296], ["O", "4g", 0.4226, 0.266, 0.747], ["O", "4g", 0.428, 0.3759, 0.9493], ["O", "4g", 0.4846, 0.0595, 0.1439]], "relaxed_in": "r²SCAN", "starting_structure": "a calculated one from the Materials Project"}, "ground_state": {"method": "r²SCAN", "program": "dft", "energy_above_hull_meV_per_atom": 9, "magnetic_order": "none"}, "notes_on_the_results": {"notes": ["Every transition is moved up by 1.10 eV, which makes the least direct gap 6.76 eV, as in HSE06. That is also its band gap.", "The transition across r²SCAN's least direct gap, at Γ, is weak: its Kane energy 2|p|²/m is 0.03 eV, as a mean over polarisations. That is summed over the 2 transitions within about 0.03 eV of the lowest. The first transition at that point whose mean Kane energy is 1 eV or more lies 1.51 eV higher.", "Direct absorption that is under 1 per μm, but can still matter in a thick piece, begins at the least direct gap of 6.76 eV.", "Some polarisation reaches 1 per μm at 7.56 eV, and at 7.81 eV all of them do, a spread of 0.25 eV. The first polarisation lies at 37° from c and the last at 36° from c, 73° apart.", "Up to 14 eV, the mean ε₂, smoothed by 0.1 eV, has peaks of 1.0 at 8.5 eV and 2.7 at 11.9 eV."]}, "run_times": {"this_property": ["HSE06 single point with band energies (80 atoms, 6 k-points, bands at 6 k-points): 1.7 min on 32 vCPUs (Intel Xeon).", "r²SCAN single point with independent-particle optics (80 atoms, 20 k-points, 10-point k-mesh for the optics, 529 bands, k·p interpolation between the k-points): 1.9 min on 16 vCPUs (Intel Xeon).", "r²SCAN single point with independent-particle optics (80 atoms, 20 k-points, 1 k-point for the optics, 178 empty bands): 35 s on 16 vCPUs (AMD EPYC).", "Together these used 93 vCPU-minutes."]}}